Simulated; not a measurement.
{"formula": "IrNb3S8", "space_group": "C2/m", "property": "relaxed structure and formation energy", "method": {"name": "r²SCAN+rVV10", "program": "dft", "known_error": "On layered crystals in our tests, it missed measured formation enthalpies by 0.08 eV per atom and volumes by 1.9% on average. Its competing phases and elements may have used any of our builds. Put on one zero, their energies agreed within 0.13 meV per atom in nine of ten, but about one magnetic run in fifty ended in another state."}, "notes": ["A learned potential took the relaxation's first steps, and DFT finished it. No distortion of lower symmetry was looked for, except any that an order of spins or orbitals brings, so the crystal may be unstable against one.", "The values with spin–orbit coupling rest on a further run, with no atom moved. All the others leave it out.", "The hull is built from a list of measured and predicted phases of these elements, in the same method. Most of those were relaxed by a learned potential and then loosely by DFT, which in a few left the potential's cell as it was.", "In our tests the cohesive energies of 22 transition metals missed by 0.4 eV per atom on average, and a compound carries its elements' errors in proportion.", "The states at the Fermi level are averaged over about 0.1 eV.", "A label such as Nb1 counts that element's sites, in the structure's order.", "The formation energy is relative to fcc Ir, bcc Nb and orthorhombic S₈."], "values": {"formation_energy_eV_per_atom": -0.964, "energy_above_hull_meV_per_atom": 101, "cohesive_energy_eV_per_atom": 5.34, "band_gap_eV": 0.0, "states_at_fermi_level_per_eV_per_atom": 0.26, "unenhanced_sommerfeld_coefficient_mJ_per_K2_per_mol_of_atoms": 0.62, "density_g_per_cm3": 5.23, "volume_Å3_per_atom": 19.23, "magnetic_order": "none", "formation_energy_with_spin_orbit_eV_per_atom": -0.966, "band_gap_with_spin_orbit_eV": 0.0, "states_at_fermi_level_with_spin_orbit_per_eV_per_atom": 0.26, "dimensions_of_bonding": 2, "is_polar": false, "nearest_neighbours_Å": {"Ir–S": 2.42, "Nb–S": 2.46}, "neighbours": {"Ir": "6 S at 2.42 Å [IrS₆ octahedron, angles 85 to 95°]", "Nb1": "6 S (2 at 2.46 and 4 at 2.47 Å) [NbS₆ octahedron, angles 86 to 94°]", "Nb2": "6 S (2 at 2.46, 2 at 2.47 and 2 at 2.48 Å) [NbS₆ octahedron, angles 86 to 94°]", "S1": "1 Ir at 2.42 Å and 2 Nb at 2.48 Å", "S2": "3 Nb at 2.46 Å", "S3": "1 Ir at 2.42 Å and 2 Nb at 2.47 Å"}, "shortest_distances_of_other_pairs_Å": {"Ir–Nb": 3.35, "Nb–Nb": 3.35}, "lowest_mixture_of_other_formulas": [{"formula": "NbS2", "space_group": "P6_3/mmc", "share_of_atoms": 0.5, "formation_energy_eV_per_atom": -1.225, "structure_is_from": "the Materials Project"}, {"formula": "NbIrS4", "space_group": "Pmn2_1", "share_of_atoms": 0.5, "formation_energy_eV_per_atom": -0.906, "structure_is_by_analogy": true}], "energy_above_that_mixture_meV_per_atom": 101}, "structure": {"cell": {"a": 11.604, "b": 6.709, "c": 8.301, "beta": 134.42}, "sites": [["Ir", "2a", 0, 0, 0], ["Nb", "2b", 0, 0.5, 0], ["Nb", "4e", 0.25, 0.25, 0], ["S", "4i", 0.0346, 0, 0.7442], ["S", "4i", 0.4613, 0, 0.2563], ["S", "8j", 0.2087, 0.244, 0.2545]], "relaxed_in": "r²SCAN+rVV10", "before_relaxation": {"source": "a calculated one from the Materials Project", "space_group": "C2/m", "cell": {"a": 11.61, "b": 6.705, "c": 8.538, "beta": 132.77}, "sites": [["Ir", "2a", 0, 0, 0], ["Nb", "2b", 0, 0.5, 0], ["Nb", "4e", 0.25, 0.25, 0], ["S", "4i", 0.0389, 0, 0.7532], ["S", "4i", 0.457, 0, 0.2478], ["S", "8j", 0.204, 0.2433, 0.2461]]}}, "notes_on_the_results": {"notes": ["Through its 6 S, Ir shares edges with 6 Nb. Through its 6 S, each Nb shares edges with 2 Ir and 4 Nb.", "The strongest bonds, judged by their lengths, form layers, and the shortest contact between those is S–S at 3.47 Å.", "Another structure of this formula, one built by analogy in space group Cc, lies 47 meV per atom below the crystal. That structure has a formation energy of −1.011 eV per atom and 19.2 Å³ per atom, and is listed with 24 atoms in its primitive cell. On its own mesh of k-points, that structure's gap is zero in r²SCAN+rVV10.", "No lower state came from starting with parallel or opposed spins. The first, coarse run had moments, which died in the relaxation."]}, "run_times": {"relaxation_and_ground_state": ["The learned potential PET-MAD, first guess at the structure, which DFT may not use (12 atoms): 16 s on 4 vCPUs (Intel Xeon).", "r²SCAN+rVV10 single point, 2 runs (12 atoms): 7 s (135 k-points, light settings) and 8 s (45 k-points, spin-polarised) on 4 vCPUs (AMD EPYC).", "r²SCAN+rVV10 single point, 10 runs (light settings): from 3 s (12 atoms, 144 k-points) to 16 s (12 atoms, 135 k-points, spin-polarised) on 16 vCPUs, summing to 81 s.", "r²SCAN+rVV10 relaxation, 3 runs (12 atoms): from 24 s (180 k-points, spin-polarised, 7 steps) to 39 s (360 k-points, 6 steps) on 16 vCPUs, summing to 92 s.", "r²SCAN+rVV10 single point with band energies (12 atoms, 192 k-points, bands at 282 k-points): 14 s on 16 vCPUs (Intel Xeon).", "r²SCAN+rVV10 single point with density of states (12 atoms, 100 k-points, 800-point k-mesh for the density of states): 18 s on 16 vCPUs (Intel Xeon).", "r²SCAN+rVV10+SOC single point with density of states (12 atoms, 100 k-points, 800-point k-mesh for the density of states): 54 s on 16 vCPUs (Intel Xeon).", "Together these used 71 vCPU-minutes."]}}